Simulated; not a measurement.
{"formula": "LaCo2AsN", "space_group": "Cmcm", "property": "altermagnetism and spin splitting", "method": {"name": "r²SCAN", "program": "The DFT code and BoltzTraP2 26.3.1", "known_error": "Its classing of a given order agreed with a second analysis for all 137 antiferromagnets in our tests, and r²SCAN overstated the largest splitting by 40% in the one metal that we set against photoemission (Yang et al., arXiv:2405.12575)."}, "notes": ["A mean splitting is over a k-mesh with points where symmetry allows no splitting, which in our tests made it typically 5% too low, and can hide most of a small one.", "The remaining notes are on the crystal's structure and ground state.", "r²SCAN can give a metal moments that are too large, or that the real one lacks, and can choose the wrong order.", "r²SCAN puts the magnetic metals Cr, Fe and Co too low in energy beside many of their compounds, so this crystal's energy above the hull may be too high."], "caution": "Some of these results are doubtful; see the notes after them.", "structure": {"cell": {"a": 3.768, "b": 11.084, "c": 7.001}, "sites": [["La", "4c", 0, 0.4581, 0.25], ["Co", "8f", 0, 0.1671, 0.0522], ["As", "4c", 0, 0.7306, 0.25], ["N", "4a", 0, 0, 0]], "relaxed_in": "r²SCAN", "starting_structure": "a calculated one from the Materials Project"}, "values": {"is_altermagnet": true, "largest_spin_moment_within_a_sphere_μB": 1.43, "wave_type": "d", "mean_splitting_in_the_top_1_eV_of_filled_states_eV": 0.046, "mean_splitting_in_the_bottom_1_eV_of_empty_states_eV": 0.058, "largest_splitting_in_those_filled_states_eV": 0.375, "largest_spin_polarisation_of_a_current_percent": null, "is_clearly_below_other_sorts_of_order": null, "best_other_order_less_best_altermagnet_meV_per_magnetic_atom": 10.0}, "ground_state": {"method": "r²SCAN", "program": "dft", "energy_above_hull_meV_per_atom": 19, "magnetic_order": "antiferromagnetic"}, "notes_on_the_results": {"notes": ["In the calculated order, spins are parallel out to 2.73 Å, and opposed in all of the Co–Co pairs at 2.77 Å and in none at 3.77 Å. The real crystal's pattern can be another.", "It is an altermagnet, of d-wave type. No translation or inversion takes one spin's atoms to the other's, but a twofold rotation does. So the two spins' bands are split, with a sign that changes across two surfaces through Γ. Of the orders that were searched, the best that isn't an altermagnet lies 20 meV per Co higher. An order that alternates from cell to cell is no altermagnet. For each of the 5 distinct ways to double the cell, the one that is most like this order was also run, with no atom moved from this order's own relaxed structure. The lowest of those, which alternates across the (001) planes, lies 10 meV per Co higher. One more start in a doubled cell had only some of the spins alternate. Its cell and atoms were relaxed, after which its last run ends ferrimagnetic, and lies 16 meV per Co higher. The energy that is given for the best other order counts the lowest of the doubled cells too.", "The splittings leave out spin–orbit coupling, and are between each band and the same band of the other spin at its k-point. The largest splitting found in the top 1 eV of the filled states is 0.37 eV, between −0.56 and −0.19 eV from the Fermi level, at a point near k = (0.37, 0.5, 0.19). Bands are paired in order of energy, which understates a splitting where they cross. By BoltzTraP2, at 300 K and with one relaxation time for both spins, a current is polarised by 4% at most, which is less than the k-mesh resolves. Here k is in the reciprocal axes of the conventional cell."]}, "run_times": {"this_property": ["BoltzTraP2, band interpolation and Boltzmann transport for one spin (10 atoms, 7 bands, 388 irreducible k-points): 3 s on 16 vCPUs (AMD EPYC).", "r²SCAN single point, 7 runs (spin-polarised): from 1.8 min (10 atoms, 360 k-points) to 20 min (20 atoms, 180 k-points) on 4 vCPUs (Intel Xeon), summing to 47 min.", "r²SCAN relaxation (20 atoms, 180 k-points, spin-polarised, 8 steps): 21 min on 16 vCPUs (Intel Xeon).", "Together these used 8.8 vCPU-hours."]}}